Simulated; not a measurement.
{"film": "amorphous SiO₂ with one OH group to six Si", "guest": "Rb", "charge": "+1", "method": "Plane-wave PAW DFT in our DFT code, at Γ, in fixed periodic cells with one added atom of the guest. Many starts were proposed by a learned potential, and r²SCAN found every structure here, with a cutoff of 330 eV, coarse grids and a held total spin. Energies are single points at those structures, with a free spin and the program's search for lower electronic states, in r²SCAN, r²SCAN+rVV10 and PBEsol at 570 eV, and in HSE06 and DD-PBE0 at 510 eV. (The cutoffs are smooth, and the program's warnings quote their upper ends, 10% higher.) Another method may prefer another site, spin or path than r²SCAN's. DD-PBE0 is PBE0 with 1/ε∞ of exact exchange, here 0.47. A full shell with a wide gap was tested for a magnetic state only in r²SCAN. There is no spin–orbit coupling, and no thermal or zero-point term. A cell's highest filled and lowest empty Kohn–Sham levels are given where they lie at the guest, shifted for its images, which can put them outside the gap.", "cells": "The film is modelled by 5 periodic cells, with no surface, which were chosen from 12 for a low energy and a wide gap. Each was built from chosen groups, with no dangling bond, by Wooten, Winer and Weaire's bond switching on our own rough springs, at a chosen 2.15 g/cm³, so its chemistry is assumed, and a deposited film has more defects. The learned potential PET-MAD-S 1.6 then relaxed each, with or without a brief anneal, and kept whichever of 60 or more local disturbances lowered it, and r²SCAN+rVV10 relaxed it to zero stress. This record uses 3 of them.", "check_against_measurements": "This film and charge haven't been checked. In the method's main check, which it missed, singly charged ions' barriers in SiO₂ and As₂Se₃ were about a quarter too low. Six looser comparisons were from 56% too low to 31% too high, and four disputed or doubtful measurements were missed by factors of 2 to 9.", "known_errors": "Cells' barriers scatter by a median 21% of their mean. A missed chain leaves a barrier too high, and a missed site too low. Searched twice as hard from another seed, 11 barriers under 2.8 eV moved by a mean of 7% (37% at worst). Higher ones are usually too high: 11 moved by a mean of 12% (39% at worst), mostly downwards. The RPA, at r²SCAN's structures, differed from 113 full shells' barriers by a mean of 4%, and VASP's r²SCAN from 14 barriers by 1%. In cells four times as large, 9 barriers at charge +1 moved by a mean of 1.4%, and 3 other saddles weren't found again. Real films have rarer and deeper traps, and other defects, than a few small cells do.", "film_alone": {"atoms_in_a_cell": {"Si": 36, "O": 75, "H": 6}, "density_g_per_cm3": 2.2, "r²SCAN_permittivity_at_Γ_as_a_median_of_three_cells": {"static": 3.94, "optical": 2.13}, "gap_at_Γ_eV": {"r²SCAN": 6.36, "r²SCAN+rVV10": 6.23, "PBEsol": 5.64, "HSE06": 7.5, "DD-PBE0": 10.59}}, "definitions": "A cell's barrier is the highest top on the lowest chain of hops found that takes the guest from its lowest site to a site at least 10 Å away, and counts from the lowest site. The search, in r²SCAN, pulled the guest from the low sites in many directions, ran elastic bands between some of them, converged the saddles that mattered, and relaxed to both sides of each. The other methods were run only at the first site and r²SCAN's one or two highest tops, so they can miss their own highest. It's that atom's own barrier, with no field and no other defect. The charge is the whole cell's, and the barrier has no correction for its images. The film's strain energy is that of its atoms as they stand, with the guest taken away, over the untouched film. Its lasting change compares the last site with the first, each emptied and relaxed. Two of the film's atoms count as bonded up to 0.33 Å over their covalent radii's sum, unless both are Si, Ge, B or P and they share two or more N, O or C neighbours. A bond is listed as broken or made only if their distance also changes by over 0.5 Å, and a metal's contacts with metals, Si or Ge aren't listed.", "this_charge's_mean_energy_over_the_stablest_at_mid-gap_eV": {"r²SCAN": 0.0, "HSE06": 0.0}, "mean_barrier_eV": {"r²SCAN": 1.12, "r²SCAN+rVV10": 1.1, "PBEsol": 1.02, "HSE06": 1.16, "DD-PBE0": 1.16}, "methods_spread_percent_of_r²SCAN's": 12, "methods_agree_on_the_cells'_order": true, "rates": {"about": "log₁₀ of the rate a second of such a move, from each method's mean barrier, with an assumed prefactor of 10¹³ a second, no field, and the film and the charge unchanged. An error of 0.2 eV is 1.5 powers of ten at 400 °C.", "100 °C": {"r²SCAN": -2.1, "r²SCAN+rVV10": -1.9, "PBEsol": -0.8, "HSE06": -2.7, "DD-PBE0": -2.7, "r²SCAN's_slowest_and_fastest_cells": [-12.3, 4.3]}, "400 °C": {"r²SCAN": 4.6, "r²SCAN+rVV10": 4.8, "PBEsol": 5.4, "HSE06": 4.3, "DD-PBE0": 4.3, "r²SCAN's_slowest_and_fastest_cells": [-1.0, 8.2]}}, "by_cell": {"cell 1": {"search": "165 pulls and 9 bands met 20 sites and 8 converged saddles, in 4,286 force calls, of which the last 3,704 gained little or nothing.", "barrier_eV": {"r²SCAN": 0.65, "r²SCAN+rVV10": 0.64, "PBEsol": 0.56, "HSE06": 0.65, "DD-PBE0": 0.67}, "r²SCAN": {"lowest_site": {"film's_bonds_changed": "none", "neighbours_Å": "O 2.96, O 2.96, O 3.09, O 3.15, O 3.17, O 3.20, O 3.26, O 3.30, O 3.38", "guest's_Bader_charge_e": 0.92, "cell's_moment_μB": 0, "film's_strain_energy_eV": 0.3, "atoms_within_3.6_Å_of_the_guest_xyz": "O -1.25 -1.84 -1.96; O -0.43 2.80 -0.87; O -1.07 -1.38 2.55; O 0.13 1.22 -2.90; O -2.96 -0.34 1.09; O 3.07 -0.68 0.58; H -1.92 -1.24 -2.31; O 1.48 -1.36 2.57; O 1.95 -2.54 -0.77; O -3.07 0.50 -1.34"}, "highest_top": {"distance_from_the_lowest_site_Å": 5.4, "film's_bonds_changed_since_then": "none", "neighbours_Å": "O 2.72, O 2.81, O 2.91, O 2.93, O 3.21, O 3.29", "guest's_Bader_charge_e": 0.92, "cell's_moment_μB": 0, "film's_strain_energy_eV": 0.39, "atoms_within_3.6_Å_of_the_guest_xyz": "O 2.31 1.44 0.04; O -0.79 -2.64 -0.58; O -2.70 -1.09 0.09; O -2.55 1.41 0.21; O -1.25 2.35 -1.80; O 2.54 -0.40 2.05; Si -2.23 -2.62 0.18; Si -3.42 0.17 0.78; Si 2.16 2.52 -1.17; Si 3.31 0.68 1.10"}, "hops": [{"top_eV": 0.56, "neighbours_at_the_top_Å": "O 2.72, O 2.89, O 2.90, O 3.04, O 3.08", "next_site_eV": 0.36, "neighbours_there_Å": "O 2.82, O 2.84, O 2.89, O 2.92, O 2.97, O 2.98, O 3.11", "guest_moves_Å": 4.1, "film's_largest_move_Å": 1.1, "lesser_sites_passed": 3}, {"top_eV": 0.54, "top_is": "a site with next to no barrier beside it", "neighbours_at_the_top_Å": "O 2.80, O 2.83, O 2.86, O 2.93, O 2.97, O 3.19, O 3.32", "next_site_eV": 0.36, "neighbours_there_Å": "O 2.82, O 2.84, O 2.89, O 2.93, O 2.98, O 2.98, O 3.14", "guest_moves_Å": 0.0, "film's_largest_move_Å": 0.9, "lesser_sites_passed": 1}, {"top_eV": 0.65, "neighbours_at_the_top_Å": "O 2.72, O 2.81, O 2.91, O 2.93, O 3.21, O 3.29", "next_site_eV": 0.18, "neighbours_there_Å": "O 2.92, O 3.00, O 3.05, O 3.27, O 3.36, O 3.40", "guest_moves_Å": 5.5, "film's_largest_move_Å": 1.0, "lesser_sites_passed": 1}, {"top_eV": 0.27, "neighbours_at_the_top_Å": "O 2.72, O 2.81, O 2.83, O 3.02, O 3.09", "next_site_eV": 0.06, "neighbours_there_Å": "O 2.87, O 2.87, O 2.93, O 2.98, O 3.07, O 3.12, O 3.20, O 3.37", "guest_moves_Å": 3.7, "film's_largest_move_Å": 0.8}], "film's_bonds_changed_at_the_end": "none", "lasting_change_in_the_film_eV": 0.0}}, "cell 2": {"search": "155 pulls and 8 bands met 47 sites and 14 converged saddles, in 4,896 force calls, of which the last 3,619 gained little or nothing.", "barrier_eV": {"r²SCAN": 0.85, "r²SCAN+rVV10": 0.81, "PBEsol": 0.82, "HSE06": 0.93, "DD-PBE0": 0.93}, "r²SCAN": {"lowest_site": {"film's_bonds_changed": "none", "neighbours_Å": "O 2.74, O 2.85, O 2.98, O 3.00, O 3.01, O 3.33", "guest's_Bader_charge_e": 0.92, "cell's_moment_μB": 0, "film's_strain_energy_eV": 0.36, "atoms_within_3.6_Å_of_the_guest_xyz": "O 0.39 -0.93 -2.54; O -0.63 -1.63 2.25; O -1.92 1.94 1.19; H -0.46 -0.63 -2.89; O -2.28 1.49 -1.25; O 2.54 1.47 0.66; O -0.25 -3.32 0.21; O -2.64 -1.93 -1.29"}, "highest_top": {"distance_from_the_lowest_site_Å": 10.8, "film's_bonds_changed_since_then": "none", "neighbours_Å": "O 2.56, O 2.69, O 2.80, O 2.88, O 3.13, O 3.41", "guest's_Bader_charge_e": 0.91, "cell's_moment_μB": 0, "film's_strain_energy_eV": 0.8, "atoms_within_3.6_Å_of_the_guest_xyz": "O 2.16 0.10 -1.37; O -2.11 0.47 1.60; O -0.14 -0.76 2.69; O 0.07 -0.05 -2.88; O -2.82 1.14 -0.75; Si 1.66 0.27 -2.91; H 3.11 0.26 -1.28; O -0.33 3.31 0.77; Si -1.60 -0.14 3.01; Si -3.37 0.41 0.59"}, "hops": [{"top_eV": 0.52, "neighbours_at_the_top_Å": "O 2.72, O 2.78, O 2.92, O 3.08, O 3.19, O 3.29, O 3.43", "next_site_eV": 0.23, "neighbours_there_Å": "O 2.82, O 2.88, O 2.96, O 2.98, O 3.02, O 3.05, O 3.07", "guest_moves_Å": 3.6, "film's_largest_move_Å": 0.7, "lesser_sites_passed": 1}, {"top_eV": 0.71, "neighbours_at_the_top_Å": "O 2.62, O 2.73, O 2.94, O 3.06, O 3.25, O 3.29, O 3.41", "next_site_eV": 0.07, "neighbours_there_Å": "O 2.96, O 3.09, O 3.12, O 3.17, O 3.36", "guest_moves_Å": 6.5, "film's_largest_move_Å": 2.0, "lesser_sites_passed": 2}, {"top_eV": 0.85, "neighbours_at_the_top_Å": "O 2.56, O 2.69, O 2.80, O 2.88, O 3.13, O 3.41", "next_site_eV": 0.68, "neighbours_there_Å": "O 2.60, O 2.83, O 2.84, O 2.86, O 3.03, O 3.10, O 3.18, O 3.21", "guest_moves_Å": 4.1, "film's_largest_move_Å": 0.9}], "film's_bonds_changed_at_the_end": "none", "lasting_change_in_the_film_eV": -0.06}}, "cell 3": {"search": "192 pulls and 4 bands met 65 sites and 25 converged saddles, in 7,982 force calls, of which the last 4,084 gained little or nothing.", "barrier_eV": {"r²SCAN": 1.87, "r²SCAN+rVV10": 1.85, "PBEsol": 1.67, "HSE06": 1.89, "DD-PBE0": 1.88}, "r²SCAN": {"lowest_site": {"film's_bonds_changed": "none", "neighbours_Å": "O 2.79, O 2.90, O 2.96, O 3.19, O 3.23, O 3.26, O 3.34", "guest's_Bader_charge_e": 0.92, "cell's_moment_μB": 0, "film's_strain_energy_eV": 0.31, "atoms_within_3.6_Å_of_the_guest_xyz": "O -1.45 -2.37 0.27; O 1.99 -0.87 1.93; O 0.18 2.95 -0.16; H -0.88 -2.99 -0.20; O -3.02 0.95 -0.37; O 2.96 1.12 0.65; O -1.12 -1.43 2.71; O -1.75 2.46 1.43; O 2.60 -2.04 -1.22; O 2.20 2.26 -1.61"}, "highest_top": {"distance_from_the_lowest_site_Å": 8.6, "film's_bonds_changed_since_then": "none", "neighbours_Å": "O 2.48, O 2.51, O 2.73, O 2.87, O 3.03, O 3.07", "guest's_Bader_charge_e": 0.88, "cell's_moment_μB": 0, "film's_strain_energy_eV": 0.98, "atoms_within_3.6_Å_of_the_guest_xyz": "O -0.32 -1.80 -1.68; O -0.20 2.50 0.15; O 1.19 -1.07 2.22; O 1.22 1.55 2.08; O 2.16 0.86 -1.94; O 0.39 -3.00 0.55; Si 0.82 0.31 3.03; Si -1.79 -1.46 -2.31; Si 0.97 2.90 1.22; O -1.80 0.09 -2.79; H 1.90 1.78 -2.09; Si 0.37 -3.17 -1.09; O -0.79 0.31 3.31; Si -1.67 3.05 -0.26; Si 0.86 -2.67 2.09; O -2.91 -1.57 -1.14"}, "hops": [{"top_eV": 0.72, "top_is": "the highest point of a pull or a band, as no saddle converged", "neighbours_at_the_top_Å": "O 2.76, O 2.93, O 3.06, O 3.12, O 3.15, O 3.28, O 3.43", "next_site_eV": 0.01, "neighbours_there_Å": "O 2.78, O 2.89, O 2.94, O 3.17, O 3.21, O 3.23, O 3.27", "guest_moves_Å": 0.1, "film's_largest_move_Å": 0.9, "lesser_sites_passed": 1}, {"top_eV": 0.89, "neighbours_at_the_top_Å": "O 2.62, O 2.69, O 2.71, O 2.87", "next_site_eV": 0.09, "neighbours_there_Å": "O 2.81, O 2.89, O 2.96, O 3.03, O 3.03, O 3.08, O 3.20, O 3.43", "guest_moves_Å": 5.4, "film's_largest_move_Å": 0.7, "lesser_sites_passed": 1}, {"top_eV": 0.64, "neighbours_at_the_top_Å": "O 2.67, O 2.75, O 2.96, O 3.06, O 3.08, O 3.22, O 3.41", "next_site_eV": 0.2, "neighbours_there_Å": "O 2.83, O 2.89, O 2.89, O 2.92, O 3.03, O 3.28, O 3.32, O 3.45", "guest_moves_Å": 3.6, "film's_largest_move_Å": 1.5, "lesser_sites_passed": 1}, {"top_eV": 1.87, "neighbours_at_the_top_Å": "O 2.48, O 2.51, O 2.73, O 2.87, O 3.03, O 3.07", "next_site_eV": 1.26, "neighbours_there_Å": "O 2.65, O 2.65, O 2.66, O 2.83, O 3.00, O 3.02, O 3.19", "guest_moves_Å": 4.8, "film's_largest_move_Å": 2.2, "lesser_sites_passed": 2}, {"top_eV": 1.46, "neighbours_at_the_top_Å": "O 2.50, O 2.67, O 2.74, O 2.82, O 2.91, O 3.07, O 3.23, O 3.40", "next_site_eV": 0.59, "neighbours_there_Å": "O 2.78, O 2.79, O 2.88, O 2.89, O 2.94, O 3.05, O 3.13, O 3.24", "guest_moves_Å": 3.6, "film's_largest_move_Å": 2.6}, {"top_eV": 0.83, "neighbours_at_the_top_Å": "O 2.65, O 2.67, O 2.75, O 2.91, O 3.21, O 3.27", "next_site_eV": 0.05, "neighbours_there_Å": "O 2.80, O 2.90, O 3.09, O 3.21, O 3.29, O 3.39, O 3.44", "guest_moves_Å": 3.0, "film's_largest_move_Å": 2.3, "lesser_sites_passed": 1}], "film's_bonds_changed_at_the_end": "none", "lasting_change_in_the_film_eV": 0.05}}}, "run_times": ["further relaxations at one charge, in r²SCAN at the searches' cutoff, in our DFT code, 3 runs (118 atoms): 38 to 50 s each on one H100.", "a stretch of the search for hops, in r²SCAN at the searches' cutoff, in our DFT code, 3 runs (118 atoms): 452 to 745 s each on one H100.", "single points in r²SCAN, with the search for lower states, in our DFT code, 10 runs (117 to 118 atoms): 120 to 448 s each on 8 vCPUs (AMD EPYC 9755).", "single points in r²SCAN, then r²SCAN+rVV10, then PBEsol, with the search for lower states, in our DFT code, 8 runs (118 atoms): 104 to 181 s each on 8 vCPUs (AMD EPYC 9755).", "single points in HSE06, then DD-PBE0, with the search for lower states, in our DFT code, 8 runs (118 atoms): 14 to 29 s each on one H100.", "relaxations of the film with the guest taken out, in r²SCAN at the searches' cutoff, in our DFT code, 3 runs (117 atoms): 222 to 240 s each on 4 vCPUs (AMD EPYC 9755).", "bands that could complete a lower chain, in r²SCAN at the searches' cutoff, in our DFT code (118 atoms): 21 s on one H100."]}